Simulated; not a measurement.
{"formula": "Sr2AuZn4Sn3", "space_group": "P-4m2", "property": "plasma frequency and Fermi velocity", "method": {"name": "r²SCAN", "program": "The DFT code and BoltzTraP2 26.3.1", "known_error": "In our tests on 28 metals, its plasma frequencies missed the measured ones by 13% in the median and were mostly too high, most of all in the magnets Fe and FeSn, at 1.7 and 2.6 times the measured."}, "notes": ["BoltzTraP2 interpolated the bands from 594 irreducible k-points. The sums over the Fermi surface are at 300 K, without spin–orbit coupling. The plasma frequency is Drude's, unscreened. All electrons are taken to have one mean free path λ, which isn't calculated. Correlations that make electrons heavier are left out.", "The remaining notes are on the crystal's structure and ground state.", "r²SCAN puts grey tin, the reference for Sn, about 0.1 eV per atom too far below white tin, the metal (against the real difference in Mehl et al., arXiv:2010.07168). So a metal's formation energy can be about 0.1 eV too high for each Sn atom, as our fit to measured intermetallics also finds, with a wide scatter. That changes its energy above the hull only where elemental Sn is a competing phase."], "structure": {"cell": {"a": 4.506, "c": 11.372}, "sites": [["Sr", "2g", 0, 0.5, 0.2457], ["Au", "1a", 0, 0, 0], ["Zn", "1c", 0.5, 0.5, 0.5], ["Zn", "1d", 0, 0, 0.5], ["Zn", "2g", 0, 0.5, 0.8693], ["Sn", "1b", 0.5, 0.5, 0], ["Sn", "2g", 0, 0.5, 0.6363]], "relaxed_in": "r²SCAN", "starting_structure": "a calculated one from the Alexandria database"}, "values": {"plasma_frequency_eV": 4.28, "rms_fermi_velocity_1e5_m_per_s": 7.84, "resistivity_times_mean_free_path_1e-16_ohm_m2": 22.1, "lowest_plasma_frequency_eV": 2.8, "highest_plasma_frequency_eV": 4.85, "resistivity_times_mean_free_path_along_best_axis_1e-16_ohm_m2": 17.2, "resistivity_times_mean_free_path_along_worst_axis_1e-16_ohm_m2": 52.1}, "ground_state": {"method": "r²SCAN", "program": "dft", "energy_above_hull_meV_per_atom": 25, "magnetic_order": "none"}, "notes_on_the_results": {"notes": ["The plasma frequency is 4.85 eV in the ab plane and 2.80 along c, with a root mean square of 4.28. On their own k-mesh, these sums have 0.26 states per eV and atom at the Fermi level.", "The resistivity times λ is 17.2 × 10⁻¹⁶ Ω m² in the ab plane and 52.1 along c, with a harmonic mean of 22.1."]}, "run_times": {"this_property": ["r²SCAN single point with band energies (10 atoms, 196 k-points, bands at 42 k-points): 31 s on 4 vCPUs (AMD EPYC).", "r²SCAN single point with band energies, 6 runs (10 atoms, 196 k-points): from 13 s (bands at 105 k-points) to 35 s (bands at 320 k-points) on 16 vCPUs (AMD EPYC), summing to 2.7 min.", "BoltzTraP2, band interpolation and Boltzmann transport, 4 runs (10 atoms, 5 bands): from 8 s (42 irreducible k-points) to 11 s (594 irreducible k-points) on 4 vCPUs (AMD EPYC), summing to 39 s.", "Together these used 48 vCPU-minutes."]}}